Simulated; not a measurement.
{"formula": "Li4SrP2", "space_group": "R-3m", "property": "point defect", "of": {"defect": "S on P's site"}, "method": {"name": "r²SCAN supercell at one k-point, searched from several starting structures in PBEsol, corrected for its size, and set against HSE06's band edges", "program": "VASP 6.6.1, with our DFT code for the band edges and the permittivity, and pydefect 0.10.1 for the correction"}, "notes": ["Charges from +1 to −1 were calculated, in a supercell of 49 atoms whose images lie 10.2 Å apart. There, at one mean-value k-point, away from Γ, VASP relaxed ten defect structures with PBEsol, and then, with r²SCAN, the best at each charge that the defect held. A relaxation stops, often at its first step in the second functional, once it is predicted to gain under 4 meV more in the first or 8 meV in the second, and that gain is counted. One that runs out of steps may have up to 50 meV left. The size correction (after Kumagai and Oba) uses a static permittivity of 13.2 to 17.6 by axis.", "Aligned by the mean electrostatic potential, HSE06's valence-band top lies 0.31 eV below r²SCAN's, and its conduction-band bottom 0.04 eV below r²SCAN's, whose gap is 1.38 eV with the supercell's settings. Unless it is said below, a deep level stays put while those edges move, so its depth changes by that edge's shift.", "Only the nearest neighbours are listed, so longer bonds may be left out.", "The remaining notes are on the crystal's structure and ground state.", "The gap in r²SCAN is typically 20 to 30% too narrow, by our tests."], "caution": "Some of these results are doubtful; see the notes after them.", "values": {"host_band_gap_eV": 1.65, "stable_charges": [1, 0], "transition_levels": [{"charges": "+1/0", "above_valence_band_eV": 1.62, "below_conduction_band_eV": 0.03, "kind": "shallow donor"}], "formation_energy_with_fermi_level_at_valence_band_top_eV": {"+1": -0.94, "0": 0.68}, "formation_energy_with_fermi_level_in_mid_gap_eV": -0.12, "growth_for_these_energies": {"favours_the_defect": "most", "chemical_potentials_from_elements_at_0_K_eV": {"S": -4.57, "P": -3.19}, "in_equilibrium_with": ["elemental Li", "solid Li₃P from the Materials Project", "solid SrS from the Materials Project"]}}, "structure": {"cell": {"a": 4.284, "c": 23.526}, "sites": [["Li", "6c", 0, 0, 0.1377], ["Li", "6c", 0, 0, 0.4298], ["Sr", "3a", 0, 0, 0], ["P", "6c", 0, 0, 0.2458]], "relaxed_in": "r²SCAN", "starting_structure": "a calculated one from the Materials Project"}, "ground_state": {"method": "r²SCAN", "program": "our DFT code", "energy_above_hull_meV_per_atom": 0, "magnetic_order": "none"}, "notes_on_the_results": {"notes": ["The level (+1/0) is shallow: no deeper state of its electron was found by a search that began in PBEsol, and a hydrogen-like model with a calculated band mass of 0.45 free-electron masses binds it by roughly 0.029 eV.", "At a charge of +1, it has 7 Li at 2.46 to 2.87 Å and 3 Sr at 3.30 to 3.32 Å, where P had 7 Li at 2.48 to 2.74 Å and 3 Sr at 3.22 Å.", "At a charge of −1 the extra electrons spread widely from each of the search's usual starting structures that settled in PBEsol, whose conduction band lies too low. So four distorted starting structures were relaxed again at a k-point where that band lies 0.58 eV higher. None gave a settled structure with those electrons localised in the gap. A DX centre isn't ruled out.", "With the Fermi level less than 0.94 eV above the valence-band top its energy is below zero, so it would form until it had pushed the Fermi level back."], "on_the_method": {"known_error": "Twenty donors' levels were 0.15 eV from measured ones on average, but the seven deeper than 0.1 eV were 0.4 off and the worst 1.4; formation energies were 0.5 eV off for Schottky and Frenkel pairs, nearly all in halides, and a like calculation of neutral oxygen vacancies was 0.8 eV off."}}, "run_times": {"this_property": ["Our DFT code, r²SCAN single point (7 atoms, 81 k-points): 5 s on 4 vCPUs (AMD EPYC).", "Our DFT code, HSE06 single point with band energies (7 atoms, 196 k-points, bands at 1 k-point): 28 s on 16 vCPUs (Intel Xeon).", "Our DFT code, r²SCAN single point with band energies (7 atoms, 196 k-points, bands at 4 k-points): 3 s on 4 vCPUs (AMD EPYC).", "Our DFT code, r²SCAN DFPT Γ-point phonons, permittivity and Born charges with their ground state (7 atoms, 196 k-points, further k-points of its own for the field's response): 18 s on 16 vCPUs (AMD EPYC).", "pydefect, finite-size charge corrections, 9 runs: 2 s each on 4 vCPUs (Intel Xeon), summing to 18 s.", "Its runs, timed or not, include those on the perfect crystal, and any on an element, but not those behind its hull of competing phases."]}}